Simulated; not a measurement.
{"molecule": "In(OiPr)3", "what": "The cross section and rate for the ionisation of triisopropoxoindium by electrons, with its polarisability, in the gas", "formula": "C9H21InO3", "ligands": {"OiPr": "isopropoxo"}, "about": "Each species is calculated as one molecule in vacuum, in its lowest form found. Molecules are chosen to fill series, and some have never been made.", "series": ["The ions of M(OiPr)3, in the gas", "The ions of InX3, in the gas", "The ions of InH₃₋ₙ(OiPr)ₙ, in the gas", "The ions of InMe₃₋ₙ(OiPr)ₙ, in the gas", "The ions of InCl₃₋ₙ(OiPr)ₙ, in the gas", "The ions of In(OiPr)ₙ, in the gas"], "method": {"structure": "The lowest form found of the neutral, a singlet, from starts that the learned potential OrbMol-v2 proposed. It was relaxed in ωB97X-D3(BJ), in PySCF.", "cross_section": "The binary-encounter-Bethe (BEB) model of Kim and Rudd (Phys. Rev. A 50, 3954), a formula with no fitted constant, on the binding and kinetic energies of Hartree–Fock orbitals from PySCF 2.15.1. Those are in def2-TZVP. The level with the largest share (80%) of the orbital that ωB97X-D3(BJ)'s ion lacks is moved to ωB97M-V's vertical ionisation energy, as is any that lies above that, and the others keep Hartree–Fock's energies, which are often too deep. The rates depend strongly on those levels, so they're rougher than the peak. It's the total over all the ions that a collision gives, but leaves out excitation followed by autoionisation. Orbitals of like energies are listed together. Atoms beyond Ne have that basis uncontracted, and SBKJC core potentials, after Huo and Kim (Chem. Phys. Lett. 319, 576). Ionisation from those cores is left out.", "on_G₀W₀'s_levels": "The same sum, on ωB97X-D3(BJ)'s orbitals in that basis, with their binding energies from PySCF's G₀W₀ (density-fitted, by analytic continuation), and with no level moved. Each estimates a band of the photoelectron spectrum, without spin–orbit coupling, though beyond about 20 eV a real band often breaks up into satellites. Levels that DFT puts deeper than 40 eV only keep DFT's energies, and are marked so. A level's make-up is Löwdin's, in the free atoms' orbitals.", "dipole_and_polarisability": "ωB97M-V without its VV10 term, in PySCF, with all electrons in x2c-TZVPPall and diffuse functions. The polarisability is the electronic part alone, from the dipole in small static fields."}, "checks_against_measurements": ["On 13 measured peak cross sections of main-group molecules (etchants, CO2 and halides of Si, Ga, Ge and Sn), BEB on Hartree–Fock's levels is off by a mean of 1.54 Å² (20.6%), and it misses the limits that were set beforehand (20% in values, 50% in their differences, and 85% of those with the right sign). Its mean signed error is -9.8%, and its largest is 3.71 Å². Its differences between related molecules are 38% off, and 10 of the 11 that are clearly not zero have the right sign. On those 13, BEB on G₀W₀'s levels is off by 22.7%, and misses the limits too. On 7 more (alcohols, oxides of nitrogen and C2H2), which are too few to judge, the two are off by 12.5% and 20.6%, or 16.1% and 19.5% with a rough value for SiMe4.", "The rates, and the cross sections away from the peak, aren't checked.", "On 240 measured photoelectron bands up to 20 eV, of 50 small closed-shell molecules with no metal (matched in order), G₀W₀ is off by a mean of 0.24 eV (1.6%) and at most 1.0 eV, which passes the limit of 3% that was set beforehand. On 58 measured first bands of closed shells, many with heavy atoms, G₀W₀ is off by a mean of 0.15 eV (1.3%) and at most 0.5 eV, which passes the limit of 3% that was set beforehand. Radicals' aren't checked.", "On 16 measured polarisabilities (of hydrides, halides, three metallocenes and OsO4), ωB97M-V is off by a mean of 0.31 Å³ (3.6%), which passes the limit of 6% that was set beforehand, as do its trends. It had no case like this one, so this counts as unchecked."], "vertical_ionisation_energy_eV": {"ωB97M-V": 9.43, "PBE0-D3(BJ)": 8.97, "r²SCAN-D4": 8.49, "B2GP-PLYP-D3(BJ)": 9.5}, "Hartree–Fock_orbitals_[binding_eV,kinetic_eV,electrons]": [[11.3, 54.3, 8, "moved to the ionisation energy"], [11.7, 50.8, 2], [12.0, 44.6, 2], [13.6, 34.2, 6], [13.6, 38.9, 4], [14.1, 35.6, 2], [14.3, 40.6, 4], [14.6, 27.0, 6], [15.1, 35.4, 2], [16.2, 34.5, 10], [16.6, 37.9, 2], [17.5, 31.7, 6], [21.1, 40.5, 4], [21.5, 38.5, 2], [25.4, 35.2, 6], [27.4, 75.4, 4], [27.6, 62.0, 2], [28.5, 122.0, 4], [28.7, 83.8, 4], [28.7, 99.0, 2], [35.6, 68.3, 6], [97.8, 89.5, 6], [145.0, 59.6, 2], [305.7, 436.0, 18], [558.5, 794.5, 6]], "BEB_cross_section_Å²": {"10 eV": 0.241, "12 eV": 1.15, "15 eV": 3.38, "20 eV": 9.89, "30 eV": 20.1, "50 eV": 29.5, "70 eV": 32.1, "100 eV": 31.9, "200 eV": 26.2, "500 eV": 15.8, "1000 eV": 9.69}, "its_peak": {"eV": 82, "Å²": 32.4}, "BEB_rate_coefficient_for_Maxwellian_electrons_m³_per_s": {"kT = 2 eV": {"value": 6.5e-16, "with_the_methods'_highest_and_lowest_ionisation_energies": [6.3e-16, 1.1e-15]}, "kT = 3 eV": {"value": 5.3e-15, "with_the_methods'_highest_and_lowest_ionisation_energies": [5.2e-15, 7.1e-15]}, "kT = 5 eV": {"value": 3.6e-14, "with_the_methods'_highest_and_lowest_ionisation_energies": [3.6e-14, 4.2e-14]}, "kT = 10 eV": {"value": 2e-13, "with_the_methods'_highest_and_lowest_ionisation_energies": [2e-13, 2.2e-13]}}, "on_G₀W₀'s_levels": {"G₀W₀_levels_[binding_eV,kinetic_eV,electrons,make-up]": [[9.7, 60.2, 4, "74% O 2p, 20% C 2p"], [10.0, 57.1, 4, "63% O 2p"], [10.2, 53.4, 2, "60% O 2p, 23% C 2p"], [10.9, 48.4, 2, "38% O 2p, 30% C 2p"], [12.5, 38.4, 4, "40% C 2p, 34% H 1s"], [12.7, 34.1, 6, "60% C 2p, 31% H 1s"], [13.0, 35.4, 2, "39% C 2p, 36% H 1s"], [13.2, 41.5, 4, "45% C 2p, 28% O 2p"], [13.8, 27.5, 6, "59% C 2p, 37% H 1s"], [14.1, 34.0, 2, "43% C 2p, 25% H 1s"], [14.7, 33.1, 6, "62% C 2p"], [15.2, 36.8, 6, "50% C 2p, 20% O 2p"], [16.0, 32.1, 6, "57% C 2p, 20% H 1s"], [18.9, 41.8, 4, "27% C 2p, 27% H 1s"], [19.3, 39.5, 2, "24% H 1s, 24% C 2s"], [22.4, 36.3, 6, "48% C 2s, 33% H 1s"], [23.7, 87.0, 4, "50% In 4d, 20% C 2s"], [24.0, 77.5, 2, "40% In 4d, 27% C 2s"], [24.8, 120.1, 4, "99% In 4d"], [24.9, 70.9, 4, "41% In 4d, 32% C 2s"], [24.9, 83.2, 2, "55% In 4d, 26% C 2s"], [29.9, 68.0, 6, "60% O 2s"], [85.4, 89.8, 6, "100% In 4p", "DFT's"], [128.5, 60.4, 2, "99% In 4s", "DFT's"], [279.7, 435.5, 18, "99% C 1s", "DFT's"], [522.3, 793.9, 6, "100% O 1s", "DFT's"]], "BEB_cross_section_Å²": {"10 eV": 0.0503, "12 eV": 1.06, "15 eV": 4.18, "20 eV": 11.9, "30 eV": 23.4, "50 eV": 33.4, "70 eV": 35.9, "100 eV": 35.5, "200 eV": 28.8, "500 eV": 17.3, "1000 eV": 10.6}, "its_peak": {"eV": 78, "Å²": 36.1}, "BEB_rate_coefficient_for_Maxwellian_electrons_m³_per_s": {"kT = 2 eV": 6.8e-16, "kT = 3 eV": 6e-15, "kT = 5 eV": 4.2e-14, "kT = 10 eV": 2.3e-13}, "agreement": "Its first level, at 9.72 eV, is 3% above ωB97M-V's vertical ionisation energy. Its peak is 12% above that on Hartree–Fock's levels, and its rate at kT = 3 eV is 14% above theirs."}, "in_ωB97M-V": {"dipole_moment_D": 0.01, "mean_polarisability_Å³": 23.6}, "atoms_in_ωB97X-D3(BJ)_Å": "In 0.000 0.000 0.000; C 1.310 -3.005 -0.657; C 0.283 -2.422 -1.625; C 0.946 -1.644 -2.759; O -0.662 -1.610 -0.935; H 1.988 -3.708 -1.166; H 1.930 -2.199 -0.225; H 0.803 -3.542 0.160; H -0.303 -3.252 -2.061; H 1.562 -0.822 -2.351; H 1.610 -2.291 -3.355; H 0.182 -1.220 -3.428; C 1.723 2.867 0.023; C 2.361 1.620 0.629; C 2.095 1.515 2.129; O 1.924 0.445 -0.047; H 0.631 2.862 0.194; H 1.914 2.905 -1.061; H 2.125 3.786 0.478; H 3.454 1.666 0.466; H 1.008 1.493 2.326; H 2.550 0.598 2.534; H 2.513 2.378 2.672; C -3.215 0.823 -0.424; C -2.638 0.803 0.990; C -2.844 -0.548 1.670; O -1.261 1.163 0.981; H -4.301 0.636 -0.417; H -2.747 0.035 -1.041; H -3.034 1.801 -0.896; H -3.144 1.582 1.589; H -3.914 -0.792 1.765; H -2.400 -0.539 2.678; H -2.371 -1.352 1.078", "run_times": ["ωB97X-D3(BJ) relaxations of a neutral species, with its vibrations, and its single points in four functionals and with spin–orbit coupling, and its ions at that structure, its Hartree–Fock orbitals and its dipole in small fields, in PySCF (34 atoms): 3,139 s on 16 vCPUs (AMD EPYC).", "ωB97X-D3(BJ) single points of a neutral and its cation, with the neutral's Hartree–Fock orbitals and G0W0 levels, in PySCF (34 atoms): 583 s on 32 vCPUs (Intel Xeon)."]}